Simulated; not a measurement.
{"formula": "La2InN", "space_group": "Cmcm", "property": "plasma frequency and Fermi velocity", "method": {"name": "r²SCAN", "program": "The DFT code and BoltzTraP2 26.3.1", "known_error": "In our tests on 28 metals, its plasma frequencies missed the measured ones by 13% in the median and were mostly too high, most of all in the magnets Fe and FeSn, at 1.7 and 2.6 times the measured."}, "notes": ["BoltzTraP2 interpolated the bands from 507 irreducible k-points. The sums over the Fermi surface are at 300 K, without spin–orbit coupling. The plasma frequency is Drude's, unscreened. All electrons are taken to have one mean free path λ, which isn't calculated. Correlations that make electrons heavier are left out."], "structure": {"cell": {"a": 3.714, "b": 20.407, "c": 5.155}, "sites": [["La", "4c", 0, 0.1122, 0.25], ["La", "4c", 0, 0.2894, 0.25], ["In", "4c", 0, 0.4588, 0.25], ["N", "4c", 0, 0.6976, 0.25]], "relaxed_in": "r²SCAN", "starting_structure": "a calculated one from the Alexandria database"}, "values": {"plasma_frequency_eV": 3.14, "rms_fermi_velocity_1e5_m_per_s": 4.03, "resistivity_times_mean_free_path_1e-16_ohm_m2": 21.1, "lowest_plasma_frequency_eV": 1.89, "highest_plasma_frequency_eV": 3.88, "resistivity_times_mean_free_path_along_best_axis_1e-16_ohm_m2": 14.1, "resistivity_times_mean_free_path_along_worst_axis_1e-16_ohm_m2": 52.6}, "ground_state": {"method": "r²SCAN", "program": "dft", "energy_above_hull_meV_per_atom": 45, "magnetic_order": "none"}, "notes_on_the_results": {"notes": ["The plasma frequency is 3.88 eV along a, 3.30 along c and 1.89 along b, with a root mean square of 3.14. On their own k-mesh, these sums have 0.57 states per eV and atom at the Fermi level.", "The resistivity times λ is 14.1 × 10⁻¹⁶ Ω m² along a, 19.2 along c and 52.6 along b, with a harmonic mean of 21.1."]}, "run_times": {"this_property": ["r²SCAN single point with band energies (8 atoms, 288 k-points, bands at 81 k-points): 29 s on 4 vCPUs (AMD EPYC).", "r²SCAN single point with band energies, 4 runs (8 atoms, 288 k-points): from 12 s to 17 s (both of those: bands at 320 k-points) on 16 vCPUs (AMD EPYC), summing to 58 s.", "BoltzTraP2, band interpolation and Boltzmann transport, 3 runs (8 atoms, 5 bands): from 3 s (204 irreducible k-points) to 5 s (507 irreducible k-points) on 4 vCPUs (AMD EPYC), summing to 12 s.", "Together these used 18 vCPU-minutes."]}}